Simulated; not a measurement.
{"formula": "Mg2Pt3In", "space_group": "Cmmm", "property": "Bader charges", "method": {"name": "r²SCAN, with Bader's analysis of the density", "program": "our DFT code", "known_error": "In our tests on over 100 crystals, our DFT code's and VASP's mean charges of an element differed by 0.01 e in the median, and by about 0.3 e at most, in perchlorates, where our DFT code's match a calculation with all the electrons."}, "notes": ["Sites are numbered by element in the order of the structure's list, and are given only where an element's atoms differ by 0.05 e or more.", "A Bader charge is not an oxidation state: in a salt it's usually smaller, and in an alloy it also counts how the atoms share the space.", "Our own script averages the atoms' charges, and gives any maximum of the density on a bond between two like atoms of a non-metal or metalloid to those atoms.", "Electrons between the atoms, as in an electride, count as an atom's unless the density has a maximum there.", "The values leave out spin–orbit coupling."], "values": {"mean_charges_e": {"Mg": 1.63, "Pt": -1.32, "In": 0.71}, "charges_of_unlike_sites_e": {"Pt1": -1.17, "Pt2": -1.4}, "mean_basin_volumes_Å3": {"Mg": 5.2, "Pt": 23.8, "In": 15.2}}, "structure": {"cell": {"a": 4.18, "b": 12.57, "c": 3.693}, "sites": [["Mg", "4i", 0, 0.3312, 0], ["Pt", "2c", 0.5, 0, 0.5], ["Pt", "4j", 0, 0.169, 0.5], ["In", "2a", 0, 0, 0]], "relaxed_in": "r²SCAN", "starting_structure": "a calculated one from the Alexandria database"}, "ground_state": {"method": "r²SCAN", "program": "our DFT code", "energy_above_hull_meV_per_atom": 7, "magnetic_order": "none"}, "run_times": {"this_property": ["Our DFT code, r²SCAN single point with Bader charges (6 atoms, 864 k-points): 20 s on 4 vCPUs (AMD EPYC)."]}}